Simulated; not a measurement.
{"formula": "MoIr3Al2", "space_group": "P4/mmm", "property": "plasma frequency and Fermi velocity", "method": {"name": "r²SCAN", "program": "The DFT code and BoltzTraP2 26.3.1", "known_error": "In our tests on 28 metals, its plasma frequencies missed the measured ones by 13% in the median and were mostly too high, most of all in the magnets Fe and FeSn, at 1.7 and 2.6 times the measured."}, "notes": ["BoltzTraP2 interpolated the bands from 588 irreducible k-points. The sums over the Fermi surface are at 300 K, without spin–orbit coupling. The plasma frequency is Drude's, unscreened. All electrons are taken to have one mean free path λ, which isn't calculated. Correlations that make electrons heavier are left out."], "values": {"plasma_frequency_eV": 5.06, "rms_fermi_velocity_1e5_m_per_s": 8.73, "resistivity_times_mean_free_path_1e-16_ohm_m2": 17.3, "lowest_plasma_frequency_eV": 4.66, "highest_plasma_frequency_eV": 5.25, "resistivity_times_mean_free_path_along_best_axis_1e-16_ohm_m2": 15.9, "resistivity_times_mean_free_path_along_worst_axis_1e-16_ohm_m2": 21.1}, "structure": {"cell": {"a": 2.882, "c": 10.006}, "sites": [["Mo", "1a", 0, 0, 0], ["Ir", "1d", 0.5, 0.5, 0.5], ["Ir", "2h", 0.5, 0.5, 0.1868], ["Al", "2g", 0, 0, 0.3437]], "relaxed_in": "r²SCAN", "starting_structure": "a calculated one from the Alexandria database"}, "ground_state": {"method": "r²SCAN", "program": "dft", "energy_above_hull_meV_per_atom": 21, "magnetic_order": "none"}, "notes_on_the_results": {"notes": ["The plasma frequency is 5.25 eV in the ab plane and 4.66 along c, with a root mean square of 5.06. On their own k-mesh, these sums have 0.18 states per eV and atom at the Fermi level.", "The resistivity times λ is 15.9 × 10⁻¹⁶ Ω m² in the ab plane and 21.1 along c, with a harmonic mean of 17.3."]}, "run_times": {"this_property": ["r²SCAN single point with band energies, 4 runs (6 atoms, 512 k-points): from 7 s (bands at 98 k-points) to 14 s (bands at 320 k-points) on 4 vCPUs (AMD EPYC), summing to 41 s.", "r²SCAN single point with band energies (6 atoms, 512 k-points, bands at 588 k-points): 8 s on 16 vCPUs (AMD EPYC).", "BoltzTraP2, band interpolation and Boltzmann transport, 3 runs (6 atoms, 8 bands): from 16 s (98 irreducible k-points) to 17 s (588 irreducible k-points) on 4 vCPUs (Intel Xeon), summing to 49 s.", "Together these used 8.1 vCPU-minutes."]}}